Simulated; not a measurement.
{"property": "capture of carriers at a defect's level", "host": "4H-SiC", "formula": "SiC", "space_group": "P6_3mc", "defect": "Be on a site of Si next to an interstitial O", "symbol": "Be_Si–O_i", "level": "(-1/-2)", "lies_on": "the quasi-cubic site of Si", "method": "Every value is calculated by DFT, and not measured, in our plane-wave PAW DFT code. Each is under its method's name: the screened hybrid HSE06; DD-r²SCAN, which is r²SCAN with a share of 1/ε∞ = 0.151 of unscreened exact exchange; the middle-range hybrid HISS; or plain r²SCAN, whose gap is too narrow. The cell has 160 sites, on r²SCAN's lattice, with a shifted 2×2×2 k-mesh and smooth cutoffs centred on 510 eV (HSE06 and HISS) and 540 eV (DD-r²SCAN and r²SCAN). Each charge's start came from a search of many sites, shapes and spins in r²SCAN and HSE06, on an earlier build. HSE06 relaxed those starts. To find two states that a downhill path joins, one charge's structure is then given the other charge and relaxed. Each method relaxed both states at those spins, and followed each along the line through the minima, with closed shells kept unpolarised. Lower electronic states were searched for at both minima's structures, and not at the other points. The points take a looser SCF tolerance than the default, which moved a test's energy by under 0.2 meV. Where the carrier leaves its orbital on the defect, the difference of the two curves is extended as a straight line. Levels have Kumagai and Oba's correction (Phys. Rev. B 89, 195205), and count from that method's own band edges. The ions beyond the cell are added, as a second vibration that a point charge displaces, to the relaxation energies, Huang–Rhys factors, light, barriers and cross-sections. Cross-sections follow Alkauskas, Yan and Van de Walle (Phys. Rev. B 90, 075202), on each method's anharmonic curves. All take HSE06's electron–phonon coupling with the bands within 26 meV of the edge, uncorrected for the cell's charge, and a point charge's Sommerfeld factor at HSE06's harmonic mean mass. That analysis is by our own code. There is no spin–orbit coupling, dispersion term, vibrational entropy or narrowing of the gap by vibrations.", "lab_check": {"result": "This kind missed most of the marks that were set before it was compared with measurements. Only its levels passed. The figures are HSE06's, mostly for Si, Ge and GaN, and no gate oxide or silicon nitride was checked.", "levels": "Passed in HSE06 and DD-r²SCAN, and missed in the other two. 55 of 57 were found, and missed by 0.13 eV on average (10% of the gap), and by up to 0.67. DD-r²SCAN's missed by 0.13, HISS's by 0.18 and r²SCAN's by 0.28. Differences within a host missed by 0.14 eV, which is 90% of their mean size, though those over 0.2 eV had the right sign in 93% of pairs. The only three in oxides (Ga₂O₃ and ZnO) were all about 0.4 eV too shallow (34 to 71% of their depth). HSE06's gaps of GaN and AlN are 8% too narrow, and the other hybrids' 5 to 16% too wide. Oxides' gaps may be further off.", "relaxation_energies": "Missed. 20 were too large by 0.17 eV on average (53% of the measured mean), as an offset and not a factor, and the other hybrids' were larger still. In GaN about 0.07 eV of that comes from how the measured ones are defined. Changes within a host were good to 28%, and those over 0.1 eV had the right sign in 96% of pairs. Ten phonon energies were 37% too low, largely as they leave out the ions beyond the cell.", "light": "Missed. All 16 energies were too low, by 0.45 eV on average (17%; DD-r²SCAN's missed by 12% and HISS's by 11%) and by up to 1.3 in ZnO, though changes over 0.2 eV within a host all had the right sign. Ten widths in GaN were within 11% on average, but their order was unreliable.", "cross_sections": "Missed badly. 30 of 44 got a value. The 16 that release under three times their relaxation energy were off by a median factor of 10, and by up to 10⁵. The other 14 were off by a median factor of about 6,000, and by up to 10¹⁰ or more, nearly all too low, as were all 7 at attractive centres.", "barriers": "Missed. The cross-sections' own had a value for only 11, which missed by 0.02 eV on average, or as much as their size. Of the 16 classical barriers on the curves, 8 were under 0.1 eV, and the rest were 0.12 to 2.3 eV. So a high barrier or a small cross-section here doesn't show that the real capture is slow."}, "known_error": "A random sample, of 69 levels of 25 defects, was repeated in HSE06 in a cell about twice as large, at one k-point. In gaps over 2 eV the levels moved by 0.3% of the gap on average, the relaxation energies by 1.5% of their mean and the barriers by 5% of theirs. In narrower gaps those were 1.3%, 7% and 27%, the last mostly in a few cases. Cross-sections typically moved under twofold, but at worst by over 10⁵ (in Ge). By the later, fuller set of those repeats, about one in nine distances between the minima, and one in seven Huang–Rhys factors, moved by 10% or more. Searching 26 crossings in all coordinates changed their barriers by about 20% of their mean, and lowered 5 by over 0.1 eV. In a small cell, VASP's HSE06 repeated 172 sums of the two relaxation energies to 0.3% of their mean in the wider gaps, and to 0.5% in the narrower. In one more it ended in another electronic state, and was 55% higher. A barrier that rests on an extended curve is rough. Searching 61 defects again, with three times the random moves, found a lower state at 7 of their 183 stable charges (4%).", "definitions": "Q is the mass-weighted distance along the straight line from the higher charge's minimum (x = 0) to the lower's (x = 1). A charge's relaxation energy is its energy at the other's structure above its own minimum. Its phonon energy is from the cell's curvature along Q about that minimum, and its Huang–Rhys factor counts the phonons in its relaxation. A barrier on the curves is the least classical energy at which the two states meet, with the carrier at its band's edge. Tunnelling or a crossing off the line can make a real activation energy far lower, and a repulsive centre's field adds to it. Marcus's is (released − λ)²/4λ, for the mean relaxation energy λ, where the two are within twofold. A capture is inverted if it releases more than the final charge's relaxation energy. Light's energies are vertical ones, between the level and that band's edge. They're given where they lie in the gap and both charges keep the carrier on the defect, and don't show that it glows. A width is at half height, for a Gaussian. It takes one vibration along the line for all those in the cell, and so is narrower than they would give wherever soft and stiff ones both take part. A cross-section is for direct capture by many phonons alone, into one final structure, and is the coefficient over √(3kT/m), with the density-of-states mass. It leaves out capture through excited or hydrogen-like states, other vibrations, Auger capture and light, so a real one can be far larger. The carrier is taken to be in its band, though many oxides trap holes by themselves. A host's atom between the sites, with an empty site beside it, has sometimes just swung aside by about 1 Å, with its bonds whole. A small v is a vacancy.", "notes_with_values_in_HSE06_unless_they_name_another_method": ["Some of these results are doubtful; see the notes after them."], "band_gap_eV": {"HSE06": 3.14, "DD-r²SCAN": 3.5, "HISS": 3.68, "r²SCAN": 2.61}, "level_above_valence_band_eV": {"HSE06": 2.15, "DD-r²SCAN": 2.36, "HISS": 2.58, "r²SCAN": 1.78}, "distance_between_the_minima_u½Å": {"HSE06": 2.44, "DD-r²SCAN": 2.47, "HISS": 2.49, "r²SCAN": 2.48}, "longest_move_of_an_atom_Å": {"HSE06": 0.37, "DD-r²SCAN": 0.37, "HISS": 0.37, "r²SCAN": 0.37}, "part_of_each_relaxation_energy_from_ions_beyond_the_cell_eV": 0.09, "states": [{"charge": -1, "net_spin_μB": 1, "structure_in_HSE06": "One O lies 0.85 Å from a 4-fold site of C, with 1 C at 1.35 Å, 1 Si at 1.67 Å and 1 Be at 1.78 Å. One Be lies on a 4-fold site of Si, with 1 O at 1.78 Å and 3 C at 1.82 to 1.92 Å. Those two atoms are 1.78 Å apart. Of the host's other atoms, these have drawn apart: Si–C from 1.90 to 2.49 Å.", "relaxation_energy_eV": {"HSE06": 1.18, "DD-r²SCAN": 1.26, "HISS": 1.42, "r²SCAN": 1.07}, "phonon_energy_meV": {"HSE06": 43, "DD-r²SCAN": 44, "HISS": 46, "r²SCAN": 43}, "Huang_Rhys_factor": {"HSE06": 26.0, "DD-r²SCAN": 27.0, "HISS": 30.0, "r²SCAN": 24.0}}, {"charge": -2, "net_spin_μB": 0, "structure_in_HSE06": "One O lies 0.90 Å from a 4-fold site of C, with 1 C at 1.43 Å, 1 Be at 1.59 Å and 1 Si at 1.72 Å. One Be lies 0.30 Å from a 4-fold site of Si, with 1 O at 1.59 Å and 3 C at 1.85 to 1.89 Å. Those two atoms are 1.59 Å apart.", "relaxation_energy_eV": {"HSE06": 1.17, "DD-r²SCAN": 1.2, "HISS": 1.24, "r²SCAN": 1.12}, "phonon_energy_meV": {"HSE06": 65, "DD-r²SCAN": 65, "HISS": 67, "r²SCAN": 64}, "Huang_Rhys_factor": {"HSE06": 17.0, "DD-r²SCAN": 18.0, "HISS": 18.0, "r²SCAN": 17.0}}], "electron_capture": {"reaction": "Be_Si–O_i(-1) + e⁻ → Be_Si–O_i(-2)", "centre": "repulsive", "energy_released_eV": {"HSE06": 0.99, "DD-r²SCAN": 1.14, "HISS": 1.1, "r²SCAN": 0.82}, "barrier_on_the_curves_eV": {"HSE06": 0.02, "DD-r²SCAN": 0.0, "HISS": 0.01, "r²SCAN": 0.05}, "Marcus's_barrier_eV": {"HSE06": 0.01, "DD-r²SCAN": 0.0, "HISS": 0.01, "r²SCAN": 0.02}, "absorbed_light_that_frees_the_carrier_eV": {"HSE06": 2.17, "DD-r²SCAN": 2.4, "HISS": 2.52, "r²SCAN": 1.89}, "doubts_on_the_cross_section": "With the coupling at Be_Si–O_i(-1) instead, HSE06 gives 5.9e-18 cm².", "direct_multiphonon_cross_section_at_300_K_cm²": {"HSE06": 2.4e-16, "DD-r²SCAN": 5e-16, "HISS": 3.4e-16, "r²SCAN": 6.6e-17}, "its_range_among_the_hybrids_in_decades": 0.3, "in_HSE06": {"coupling_eV_per_u½Å": 0.052, "coupling_taken_at": "Be_Si–O_i(-2)", "Sommerfeld_factor_at_300_K": 0.014, "coefficient_at_300_K_cm³_per_s": 4.7e-09, "cross_section_cm²": {"150 K": 7.4e-17, "450 K": 3.8e-16}, "its_activation_energy_near_300_K_eV": 0.03}}, "hole_capture": {"reaction": "Be_Si–O_i(-2) + h⁺ → Be_Si–O_i(-1)", "centre": "attractive", "energy_released_eV": {"HSE06": 2.15, "DD-r²SCAN": 2.36, "HISS": 2.58, "r²SCAN": 1.78}, "barrier_rests_on_an_extended_curve_in": "HSE06, DD-r²SCAN, HISS and r²SCAN", "barrier_on_the_curves_eV": {"r²SCAN": "0.2 to 0.4, by where the extension begins"}, "Marcus's_barrier_eV": {"HSE06": 0.2, "DD-r²SCAN": 0.26, "HISS": 0.29, "r²SCAN": 0.11}, "emitted_light_eV": {"HSE06": 0.97, "DD-r²SCAN": 1.1, "HISS": 1.16, "r²SCAN": 0.72}, "its_width_at_0_K_eV": {"HSE06": 0.49, "DD-r²SCAN": 0.49, "HISS": 0.56}, "doubts_on_the_cross_section": "An attractive centre often captures much faster through its hydrogen-like states.", "direct_multiphonon_cross_section_at_300_K_cm²": {"HSE06": 5e-19, "DD-r²SCAN": 1.1e-19, "HISS": 1.9e-19}, "its_range_among_the_hybrids_in_decades": 0.7, "in_HSE06": {"coupling_eV_per_u½Å": 0.0011, "coupling_taken_at": "Be_Si–O_i(-1)", "Sommerfeld_factor_at_300_K": 27.0, "coefficient_at_300_K_cm³_per_s": 4.6e-12, "cross_section_cm²": {"150 K": 6.9e-19, "450 K": 6e-19}, "its_activation_energy_near_300_K_eV": 0.0}}, "agreement_between_methods": {"the_level_lies": {"in the gap's upper half": "HSE06, DD-r²SCAN, HISS and r²SCAN"}, "the_lower_barrier_on_the_curves_is": {"the electron's": "HSE06, DD-r²SCAN and HISS"}, "the_electron's_capture_is": {"not inverted": "HSE06, DD-r²SCAN, HISS and r²SCAN"}, "the_hole's_capture_is": {"inverted": "HSE06, DD-r²SCAN, HISS and r²SCAN"}, "range_of_λ_among_the_hybrids_as_percent_of_its_mean": 12}, "atoms_in_HSE06": {"orbital_that_takes_the_carrier": "By Löwdin's projections at x = 0.5 and one k-point, which can make like atoms differ, it has 56% on C1 (mostly p) and 10% on O1 (mostly p), and 5% on the half of the atoms that is furthest from the defect.", "bonds_and_near_distances_that_change_most_Å_from_-1_to_-2": ["Si1–C1 2.485 → 1.930", "O1–Be1 1.782 → 1.585", "Si1–C5 1.830 → 1.933", "C1–O1 1.351 → 1.428", "Si1–O1 1.672 → 1.717", "Si1–C6 1.867 → 1.907"], "columns": "atom | place at x = 0, in Å from the defect's middle | move to x = 1, in Å | moments at x = 0 and 1, in μB | Bader charges likewise", "nearest_atoms": ["O1 | 0.60 0.35 -0.56 | -0.15 -0.09 0.18 | 0.11 0.00 | -1.52 -1.48", "Be1 | -0.60 -0.35 0.56 | -0.03 -0.02 0.04 | 0.01 0.00 | 1.68 1.67", "C1 | 1.52 0.88 0.28 | 0.14 0.08 -0.33 | 0.52 0.00 | -0.94 -1.60", "Si1 | 1.05 0.61 -2.15 | 0.10 0.06 0.26 | 0.03 0.00 | 2.96 2.95", "C2 | -0.41 -2.05 -0.05 | -0.02 -0.04 0.01 | 0.00 0.00 | -2.87 -2.87", "C3 | -1.98 0.67 -0.05 | -0.04 0.00 0.01 | 0.00 0.00 | -2.87 -2.87", "C4 | -0.35 -0.20 2.45 | -0.02 -0.01 0.02 | 0.03 0.00 | -2.84 -2.86", "C5 | -0.47 -0.27 -2.67 | 0.06 0.04 0.06 | 0.01 0.00 | -2.87 -2.83", "C6 | 1.16 2.43 -2.54 | 0.00 0.02 -0.01 | 0.00 0.00 | -2.86 -2.86"]}, "curves_in_HSE06": {"columns": "x | Q in u½Å | the cell's energy in eV above its own minimum, of Be_Si–O_i(-1) | of Be_Si–O_i(-2). Brackets mark a point that the curve leaves out, as one charge's electrons are changing their state there or before it, and a dash one that wasn't obtained.", "points": ["-1.17 | -2.84 | 2.583 | (3.694)", "-0.88 | -2.14 | 1.406 | (2.601)", "-0.61 | -1.49 | 0.629 | 1.893", "-0.36 | -0.88 | 0.200 | 1.475", "0.00 | 0.00 | 0.000 | 1.082", "0.25 | 0.61 | 0.071 | 0.804", "0.50 | 1.22 | 0.263 | 0.469", "0.75 | 1.83 | 0.590 | 0.150", "1.00 | 2.44 | 1.094 | 0.000", "1.26 | 3.07 | (1.511) | 0.239", "1.40 | 3.40 | – | 0.630", "1.56 | 3.81 | – | 1.439", "1.72 | 4.20 | – | 2.647"]}, "host_crystal": {"primitive_cell_Å": ["3.0779 0.0000 0.0000", "-1.5390 2.6655 0.0000", "0.0000 0.0000 10.0772"], "supercell_matrix": [[0, 4, 0], [2, -1, -1], [-5, -2, 0]], "nearest_image_Å": 12.3, "means_over_directions_in_r²SCAN": {"optical_permittivity": 6.64, "static_permittivity": 10.0, "mean_longitudinal_optical_phonon_meV": 121}, "masses_of_one_band_and_valley_in_HSE06": {"electron": {"density_of_states": 0.35, "harmonic_mean": 0.34}, "hole": {"density_of_states": 1.6, "harmonic_mean": 0.68}}}, "notes_on_the_results": {"notes_with_values_in_HSE06_unless_they_name_another_method": ["This Be_Si–O_i(-2) lies 0.31 eV above the lowest that was found at that charge, which lies on the hexagonal site of Si. The level between the two charges' lowest states, which needs a change of site, is at 1.84 eV from the valence band's edge.", "In r²SCAN the range of the hole's barrier includes an extension from a point at which two orbitals seem to mix, which tends to be too high.", "In r²SCAN the carrier changes its orbital on the defect between the minima. The curves keep to one orbital, so barriers beyond that change are less sure."]}, "run_times": ["HSE06 relaxation and search for lower electronic states in our DFT code, 4 runs (161 atoms): 29 to 37 s each on one H100.", "HSE06 in our DFT code: both charges' relaxations, the points of both curves, and the searches for lower electronic states (161 atoms): 187 s on one H100.", "HSE06 relaxation of the perfect supercell, and band edges in the primitive cell, in our DFT code (160 atoms): 17 s on one H200.", "HSE06 electron–phonon couplings with the band edges in our DFT code (161 atoms): 142 s on one H100.", "DD-r²SCAN in our DFT code: both charges' relaxations, the points of both curves, and the searches for lower electronic states (161 atoms): 283 s on one H100.", "DD-r²SCAN relaxation of the perfect supercell, and band edges in the primitive cell, in our DFT code (160 atoms): 22 s on one H200.", "HISS in our DFT code: both charges' relaxations, the points of both curves, and the searches for lower electronic states (161 atoms): 252 s on one H100.", "HISS relaxation of the perfect supercell, and band edges in the primitive cell, in our DFT code (160 atoms): 24 s on one H200.", "r²SCAN in our DFT code: both charges' relaxations, the points of both curves, and the searches for lower electronic states (161 atoms): 1,326 s on 32 vCPUs (AMD EPYC 9755).", "r²SCAN relaxation of the perfect supercell, and band edges in the primitive cell, in our DFT code (160 atoms): 27 s on 32 vCPUs (AMD EPYC)."]}